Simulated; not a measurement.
{"formula": "PbCH5SBr3", "space_group": "Pm", "property": "relaxed structure and formation energy", "method": {"name": "r²SCAN", "program": "dft", "known_error": "On compounds other than oxides and halides in our tests, it missed measured formation enthalpies by 0.06 eV per atom and volumes by 1.6% on average. Its competing phases and elements may have used any of our builds. Put on one zero, their energies agreed within 0.13 meV per atom in nine of ten, but about one magnetic run in fifty ended in another state."}, "notes": ["A learned potential took the relaxation's first steps, and DFT finished it. No distortion of lower symmetry was looked for, except any that an order of spins or orbitals brings, so the crystal may be unstable against one.", "The values with spin–orbit coupling rest on a further run, with no atom moved. All the others leave it out. In our tests on four compounds of Pb, formation energies lay 0.12 eV per atom below measured enthalpies on average without the coupling, and 0.03 below with it.", "The hull is built from a list of measured and predicted phases of these elements, in the same method. Most of those were relaxed by a learned potential and then loosely by DFT, which in a few left the potential's cell as it was.", "Without spin–orbit coupling, which lowers free atoms of Tl, Pb, Bi and Po, the cohesive energy is too high.", "The formation energy leaves out zero-point energy, which matters with so much hydrogen.", "A label such as H1 counts that element's sites, in the structure's order.", "Our list of phases has no other structure of this formula, so none was compared.", "Without spin–orbit coupling, the gap in r²SCAN of a halide of Tl or Pb is typically about 10% too narrow.", "With spin–orbit coupling a gap in r²SCAN is usually too narrow, so it needn't be nearer the real one than the gap without."], "values": {"formation_energy_eV_per_atom": -0.458, "energy_above_hull_meV_per_atom": 4, "cohesive_energy_eV_per_atom": 3.1, "band_gap_eV": 2.19, "gap_is_direct": true, "least_direct_gap_eV": 2.19, "density_g_per_cm3": 3.78, "volume_Å3_per_atom": 19.83, "magnetic_order": "none", "formation_energy_with_spin_orbit_eV_per_atom": -0.432, "band_gap_with_spin_orbit_eV": 1.01, "least_direct_gap_with_spin_orbit_eV": 1.02, "dimensions_of_bonding": 3, "is_polar": true, "nearest_neighbours_Å": {"C–H": 1.09, "H–S": 1.37, "H–Br": 2.44, "Pb–Br": 2.9}, "neighbours": {"Pb": "6 Br at 2.90 to 3.12 Å [PbBr₆ octahedron, angles 79 to 96°]", "C": "3 H at 1.09 Å and 1 S at 1.81 Å", "H1 and H2": "1 C at 1.09 Å", "H3": "1 S at 1.37 Å, facing 1 Br at 2.44 Å (S–H···Br 171°)", "S": "2 H at 1.37 Å (95° apart) and 1 C at 1.81 Å", "Br1 and Br3": "2 Pb at 2.90 to 3.12 Å (175 to 178° apart)", "Br2": "2 H at 2.44 Å (bonded to other atoms) and 2 Pb at 2.99 and 3.09 Å (Pb–Br–Pb 172°)"}, "lowest_mixture_of_other_formulas": [{"formula": "H3SBr", "space_group": "R3m", "share_of_atoms": 0.455, "formation_energy_eV_per_atom": -0.243, "structure_is_from": "OQMD"}, {"formula": "PbBr2", "space_group": "C2/c", "share_of_atoms": 0.273, "formation_energy_eV_per_atom": -1.07, "structure_is_from": "our own calculations"}, {"formula": "CH4", "space_group": "I-43m", "share_of_atoms": 0.227, "formation_energy_eV_per_atom": -0.259, "structure_is_from": "the Materials Project"}, {"formula": "C", "share_of_atoms": 0.045}], "energy_above_that_mixture_meV_per_atom": 4}, "structure": {"cell": {"a": 6.012, "b": 6.004, "c": 6.063, "beta": 94.56}, "sites": [["Pb", "1a", 0, 0, 0], ["C", "1b", 0.4207, 0.5, 0.5897], ["H", "1b", 0.5227, 0.5, 0.7458], ["H", "2c", 0.3172, 0.3515, 0.5717], ["H", "2c", 0.7375, 0.3321, 0.4278], ["S", "1b", 0.5941, 0.5, 0.359], ["Br", "1a", 0.4841, 0, 0.023], ["Br", "1a", 0.9628, 0, 0.5051], ["Br", "1b", 0.9922, 0.5, 0.003]], "relaxed_in": "r²SCAN", "before_relaxation": {"source": "a calculated one from the Alexandria database", "space_group": "Pm", "cell": {"a": 6.082, "b": 6.033, "c": 6.2, "beta": 94.6}, "sites": [["Pb", "1a", 0, 0, 0], ["C", "1b", 0.4321, 0.5, 0.5897], ["H", "1b", 0.5337, 0.5, 0.7436], ["H", "2c", 0.3287, 0.3512, 0.5726], ["H", "2c", 0.7459, 0.3308, 0.4323], ["S", "1b", 0.6034, 0.5, 0.3634], ["Br", "1a", 0.4783, 0, 0.0287], ["Br", "1a", 0.9562, 0, 0.5089], ["Br", "1b", 0.986, 0.5, 0.0068]]}}, "notes_on_the_results": {"notes": ["Through its 6 Br, Pb shares corners with 6 Pb (Pb–Br–Pb 172 to 178°). That count leaves out C and S.", "The formation energy is relative to fcc Pb, graphite, H₂ molecules, orthorhombic S₈ and solid Br₂.", "The PbBr₂ in the mixture lies 8 meV per atom below a measured form, which is in space group Pnma (COD 9009196).", "No moments survive from a start with parallel spins.", "The band gap is direct, at the zone-boundary point k = (0.5, 0.5, −0.5). Here k is in the reciprocal axes of the conventional cell."]}, "run_times": {"relaxation_and_ground_state": ["The learned potential PET-MAD, first guess at the structure, which DFT may not use (11 atoms): 13 s on 4 vCPUs (AMD EPYC).", "r²SCAN single point, 2 runs (11 atoms): 9 s (36 k-points) and 21 s (48 k-points, spin-polarised) on 4 vCPUs (Intel Xeon).", "r²SCAN relaxation (11 atoms, 48 k-points, 8 steps): 31 s on 4 vCPUs (Intel Xeon).", "r²SCAN relaxation (11 atoms, 168 k-points, 5 steps): 16 s on 16 vCPUs (Intel Xeon).", "r²SCAN single point with band energies (11 atoms, 48 k-points, bands at 115 k-points): 8 s on 16 vCPUs (Intel Xeon).", "r²SCAN single point with band energies (11 atoms, 48 k-points, bands at 5 k-points): 8 s on 4 vCPUs (Intel Xeon).", "r²SCAN+SOC single point with band energies, 2 runs (11 atoms, 36 k-points): 8 s (bands at 11 k-points) and 16 s (with a search for the band edges over many further k-points) on 16 vCPUs (Intel Xeon).", "Together these used 18 vCPU-minutes."]}}